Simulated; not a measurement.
{"formula": "Cu2Ga2TeSe3", "space_group": "C2", "property": "large polarons", "method": {"name": "r²SCAN, by Fröhlich's model and Feynman's solution of it, from the band masses, the Born charges and the vibrations at Γ", "program": "dft", "known_error": "In our tests on six simple semiconductors and halides, the electrons' coupling lay within 20% of the value that follows from measurements in five (listed by Devreese, arXiv:cond-mat/0004497) and was half of it in CuCl (whose measured phonon we took from memory), and holes, edges of d or f bands and compounds of Pb, Bi or Po weren't tested."}, "notes": ["Spin–orbit coupling is left out. Where an edge is made of the levels of Te or Se, other than s levels, it can change that carrier's mass severalfold, and the other values change with the mass.", "Masses are in electron masses, at the polar phonons' energy from each band edge, and α is the Fröhlich coupling. The model leaves out short-range forces, which can trap a carrier whatever its α.", "The remaining notes are on the crystal's structure and ground state.", "r²SCAN puts Cu's and Ag's filled d levels too high, so such a compound's gap is typically 0.6 to 1.1 eV too narrow, and can close."], "caution": "Some of these results are doubtful; see the notes after them.", "values": {"electron_frohlich_coupling": 0.111, "electron_polaron_binding_meV": 3.2, "electron_polaron_mass_m_e": 0.082, "hole_frohlich_coupling": 0.247, "hole_polaron_binding_meV": 7.1, "hole_polaron_mass_m_e": 0.43, "mean_longitudinal_polar_phonon_meV": 29}, "structure": {"cell": {"a": 12.648, "b": 5.708, "c": 5.725, "beta": 116.41}, "sites": [["Cu", "4c", 0.1316, 0, 0.8688], ["Ga", "4c", 0.1282, 0.5232, 0.388], ["Te", "2a", 0, 0.2506, 0], ["Se", "2b", 0, 0.7701, 0.5], ["Se", "4c", 0.2498, 0.2641, 0.7513]], "relaxed_in": "r²SCAN", "starting_structure": "a calculated one from the Open Quantum Materials Database"}, "ground_state": {"method": "r²SCAN", "program": "dft", "energy_above_hull_meV_per_atom": 14, "magnetic_order": "none"}, "notes_on_the_results": {"notes": ["ε∞ is 10.24 and ε₀ is 12.6, and 1/ε∞ − 1/ε₀, as a mean over directions, is 0.0182. The longitudinal polar modes that screen most lie between 24 and 31 meV.", "Electrons, at Γ: the conductivity mass is 0.080, and α uses ⟨√m⟩² = 0.077. Summed over the polar modes, α is 0.11, and with a mean phonon of 29 meV the length √(ħ/2mω) is 41.6 Å. The polaron is bound by 3.2 meV, and its mass is 0.082.", "Holes, at Γ: the conductivity mass is 0.41, and α uses ⟨√m⟩² = 0.40. Summed over the polar modes, α is 0.25, and with a mean phonon of 29 meV the length √(ħ/2mω) is 18.2 Å. The polaron is bound by 7.1 meV, and its mass is 0.43. With the band's anisotropy, the coupling adds to the polaron's mass, to first order, as α = 0.32 would in a round band. By direction and band, the masses run from about 0.079 to 0.83 or more, so one mass stands for them only roughly.", "Each band within 0.12 eV of an edge is calculated out to 0.4 Å⁻¹ from it, and interpolated smoothly between the calculated directions. The conductivity mass is from the carriers' mean squared speed in those bands, by Boltzmann's weights. Their kT is set to two fifths of the phonons' energy, so that a parabolic band's current would be carried at that energy.", "For the coupling and the range of masses, a band is taken as a parabola in each direction, which understates α and the polaron's mass where it flattens further out. Where it doesn't reach the phonons' energy, the parabola is fitted where it comes nearest to that, and is rough. In the coupling, a split-off band counts by its Boltzmann factor at 300 K, or is left out if it's over 0.04 eV away and flat in some direction. A polaron's mass is the conductivity mass times the factor that Feynman's whole solution gives for the ellipsoid that best fits its band.", "With so narrow a calculated gap, ε∞ and a light band's mass can be far off, and the polarons' values with them."]}, "run_times": {"this_property": ["r²SCAN DFPT Γ-point phonons, permittivity and Born charges with their ground state (8 atoms, 200 k-points, further k-points of its own for the field's response): 3.8 min on 16 vCPUs (AMD EPYC).", "r²SCAN single point with band energies (8 atoms, 128 k-points, bands at 105 k-points): 37 s on 4 vCPUs (AMD EPYC).", "Together these used 63 vCPU-minutes."]}}